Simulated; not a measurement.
{"formula": "Fr2AgAsI6", "space_group": "Fm-3m", "property": "refractive index and optical absorption", "method": {"name": "r²SCAN with spin–orbit coupling, by independent particles, with the shift that would give HSE06's gap without the coupling, and without excitons, local fields or phonons", "program": "dft", "known_error": "In our tests it missed 15 measured gaps of compounds of Tl, Pb or Bi by 0.4 eV on average, mostly too low, and eight refractive indices were 4% too high."}, "notes": ["Each transition is smeared by 0.1 eV, which limits how well an onset is placed.", "The onsets share the error of HSE06's gap. In our tests on 80 compounds of Cu or Ag, HSE06 missed the measured gap by 0.35 eV on average, and was usually too narrow.", "The remaining notes are on the crystal's structure and ground state.", "Nearly all the compounds of Fr from which the hull is built are copies of like elements' compounds, so a missing competing phase is likelier than usual.", "r²SCAN+rVV10 puts Cu's and Ag's filled d levels too high, so such a compound's gap is typically 1 to 2 eV too narrow, and can close."], "caution": "Some of these results are doubtful; see the notes after them.", "values": {"refractive_index_at_long_wavelengths": 2.85, "electronic_permittivity": 8.13, "refractive_index_at_589_nm": 3.79, "abbe_number": null, "onset_of_direct_absorption_at_1_per_μm_eV": 1.49, "onset_above_band_gap_eV": 0.78, "onset_of_direct_absorption_at_10_per_μm_eV": 1.81, "direct_absorption_at_589_nm_per_μm": 25, "efficiency_of_an_ideal_solar_cell_0.5_μm_thick_by_direct_absorption_percent": 11.1}, "structure": {"cell": {"a": 11.673}, "sites": [["Fr", "8c", 0.25, 0.25, 0.25], ["Ag", "4a", 0, 0, 0], ["As", "4b", 0.5, 0.5, 0.5], ["I", "24e", 0.2538, 0, 0]], "relaxed_in": "r²SCAN+rVV10", "starting_structure": "a guess, made by putting other elements into a known structure and scaling its cell"}, "ground_state": {"method": "r²SCAN+rVV10", "program": "dft", "energy_above_hull_meV_per_atom": 17, "magnetic_order": "none"}, "notes_on_the_results": {"notes": ["Every transition is moved up by 0.44 eV, which without the coupling would make the least direct gap 1.76 eV, as in HSE06. The coupling narrows r²SCAN's least direct gap by 0.27 eV, to 1.05 eV, which the shift makes 1.49 eV. It narrows r²SCAN's band gap by 0.07 eV, and the same change turns the 0.79 eV in HSE06 into 0.72 eV.", "Up to 8 eV, the mean ε₂, smoothed by 0.1 eV, has peaks of 13 at 2.8 eV and 6.1 at 7.3 eV.", "Light of 589 nm lies above the direct gap, so the index there is the real part of a complex one, which we haven't tested and which can change fast with the wavelength. The index doesn't rise from 656 nm to 486, where it is 3.80 and 3.33, so it has no Abbe number.", "Sunlight (AM1.5G) offers 59.7 mA/cm² above the band gap of 0.72 eV, of which a film 500 nm thick on a mirror, with no reflection at its front, absorbs 28.7 by direct transitions. With only the radiative loss of a perfect absorber with that gap, a film's efficiency would be 11.1%. With so indirect a gap a real film also absorbs with a phonon's help, as silicon does, and could be far more efficient.", "Without the coupling, by the same functional and shift, absorption would reach 1 per μm at 1.76 eV, which is 0.97 eV above its band gap of 0.79 eV; at 589 nm the absorption would be 20 per μm and the index 4.00; a film's efficiency would be 9.1%."]}, "run_times": {"this_property": ["r²SCAN single point, 2 runs (10 atoms): 14 s (3×3×3 k-mesh) and 17 s (5×5×5 k-mesh) on 4 vCPUs (Intel Xeon).", "r²SCAN single point with band energies, 4 runs (10 atoms, 4×4×4 k-mesh): from 24 s (bands at 15 k-points) to 41 s (bands at 34 k-points) on 4 vCPUs (Intel Xeon), summing to 2.2 min.", "HSE06 single point with band energies (10 atoms, 3×3×3 k-mesh, bands at 4 k-points): 14 s on 32 vCPUs (Intel Xeon).", "HSE06 single point (10 atoms, 3×3×3 k-mesh): 26 s on 16 vCPUs (Intel Xeon).", "r²SCAN+SOC single point with band energies (10 atoms, 4×4×4 k-mesh, with a search for the band edges over many further k-points): 2.9 min on 16 vCPUs (Intel Xeon).", "r²SCAN+SOC single point with independent-particle optics (10 atoms, 5×5×5 k-mesh, 20×20×20 k-mesh for the optics, 134 empty bands): 50 min on 32 vCPUs (Intel Xeon).", "r²SCAN single point with independent-particle optics (10 atoms, 5×5×5 k-mesh, 20×20×20 k-mesh for the optics, 67 empty bands): 4.6 min on 16 vCPUs (Intel Xeon).", "r²SCAN single point with independent-particle optics (10 atoms, 5×5×5 k-mesh, 67 empty bands, k·p interpolation between the k-points): 5.6 min on 4 vCPUs (Intel Xeon).", "Together these used 29 vCPU-hours."]}}